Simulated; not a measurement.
{"formula": "Ca2RhSb2", "space_group": "C2/m", "property": "plasma frequency and Fermi velocity", "method": {"name": "r²SCAN+rVV10", "program": "The DFT code and BoltzTraP2 26.3.1", "known_error": "In our tests on 28 metals, its plasma frequencies missed the measured ones by 13% in the median and were mostly too high, most of all in the magnets Fe and FeSn, at 1.7 and 2.6 times the measured."}, "notes": ["BoltzTraP2 interpolated the bands from 642 irreducible k-points. The sums over the Fermi surface are at 300 K, without spin–orbit coupling. The plasma frequency is Drude's, unscreened. All electrons are taken to have one mean free path λ, which isn't calculated. Correlations that make electrons heavier are left out."], "values": {"plasma_frequency_eV": 2.67, "rms_fermi_velocity_1e5_m_per_s": 3.91, "resistivity_times_mean_free_path_1e-16_ohm_m2": 28.9, "lowest_plasma_frequency_eV": 2.2, "highest_plasma_frequency_eV": 3.31, "resistivity_times_mean_free_path_along_best_axis_1e-16_ohm_m2": 21.6, "resistivity_times_mean_free_path_along_worst_axis_1e-16_ohm_m2": 38.1}, "structure": {"cell": {"a": 10.99, "b": 4.599, "c": 10.975, "beta": 117.06}, "sites": [["Ca", "4i", 0.0061, 0, 0.3369], ["Ca", "4i", 0.1834, 0, 0.1154], ["Rh", "4i", 0.2774, 0, 0.6505], ["Sb", "4i", 0.3431, 0, 0.4389], ["Sb", "4i", 0.4824, 0, 0.1274]], "relaxed_in": "r²SCAN+rVV10", "starting_structure": "a calculated one from the Alexandria database"}, "ground_state": {"method": "r²SCAN+rVV10", "program": "dft", "energy_above_hull_meV_per_atom": 69, "magnetic_order": "none"}, "notes_on_the_results": {"notes": ["The plasma frequency is 3.31 eV along b, 2.37 at 6° from the normal to the ab plane and 2.20 at 6° from a, with a root mean square of 2.67. On their own k-mesh, these sums have 0.44 states per eV and atom at the Fermi level.", "The resistivity times λ is 21.6 × 10⁻¹⁶ Ω m² along b, 31.7 at 8° from the normal to the ab plane and 38.1 at 8° from a, with a harmonic mean of 28.9."]}, "run_times": {"this_property": ["r²SCAN+rVV10 single point with band energies, 5 runs (10 atoms, 240 k-points): from 12 s (bands at 86 k-points) to 27 s (bands at 642 k-points) on 16 vCPUs (AMD EPYC), summing to 1.9 min.", "BoltzTraP2, band interpolation and Boltzmann transport, 3 runs (10 atoms, 5 bands): from 5 s (257 irreducible k-points) to 7 s (642 irreducible k-points) on 4 vCPUs (AMD EPYC), summing to 18 s.", "Together these used 32 vCPU-minutes."]}}